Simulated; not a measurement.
{"formula": "NaCmF4", "space_group": "P3", "property": "band gap", "method": {"name": "HSE06, without phonons or spin–orbit coupling, but for the values that name the coupling", "program": "dft", "known_error": "We have no test on such magnets, and in our tests on four magnetic dioxides of actinides HSE06 missed the measured gap by 0.3 eV on average."}, "notes": ["The least direct gap is taken within one spin.", "HSE06's band edges were sought on its k-mesh, at points where the ground state's bands lie at or near their edges, and where its own levels pointed to a narrower gap. So a place that symmetry doesn't fix is usually taken from those bands, and is only rough.", "That is with the moments along c, and is only an estimate, since a magnet's band edges may be other states in the two methods.", "Coordinates of k are in the reciprocal axes of the conventional cell.", "The remaining notes are on the crystal's structure and ground state.", "Nearly all the compounds of Cm from which the hull is built are copies of like elements' compounds, so a missing competing phase is likelier than usual.", "r²SCAN can choose the wrong magnetic order, or give one to a crystal that really has none."], "caution": "The crystal's structure or ground state is in some doubt; see the notes after the results.", "values": {"band_gap_eV": 7.39, "gap_type": "indirect", "valence_top_at": "near k = (0.14, 0.24, 0.44)", "conduction_bottom_at": "Γ", "least_direct_gap_eV": 7.46, "least_direct_gap_at": "Γ", "band_gap_with_spin_orbit_eV": 6.41}, "structure": {"cell": {"a": 6.07, "c": 7.401}, "sites": [["Na", "1a", 0, 0, 0], ["Na", "1a", 0, 0, 0.4962], ["Na", "1b", "1/3", "2/3", 0.1088], ["Cm", "1b", "1/3", "2/3", 0.6065], ["Cm", "1c", "2/3", "1/3", 0.3417], ["Cm", "1c", "2/3", "1/3", 0.856], ["F", "3d", 0.0748, 0.3753, 0.8388], ["F", "3d", 0.0763, 0.3793, 0.3696], ["F", "3d", 0.3951, 0.3079, 0.6002], ["F", "3d", 0.3947, 0.3045, 0.0997]], "relaxed_in": "r²SCAN", "starting_structure": "a guess, made by putting other elements into another crystal's structure, with its cell estimated from like compounds, by learned potentials and a fit to DFT's volumes"}, "ground_state": {"method": "r²SCAN", "program": "dft", "energy_above_hull_meV_per_atom": 0, "band_gap_eV": 4.88, "band_gap_with_spin_orbit_eV": 3.9, "magnetic_order": "ferrimagnetic", "kind_of_order_is_decided_in_this_method": false}, "notes_on_the_results": {"notes": ["Both edges belong to the majority spin.", "The gap with spin–orbit coupling is HSE06's, less the 0.98 eV that the coupling takes from the gap in r²SCAN on this structure.", "The remaining notes are on the crystal's structure and ground state.", "The magnetic order is undecided, since the lowest states are too close to rank with confidence."]}, "run_times": {"this_property": ["HSE06 single point with band energies (18 atoms, 18 k-points, bands at 3 k-points, spin-polarised): 1.7 min on 16 vCPUs (Intel Xeon)."]}}